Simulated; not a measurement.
{"formula": "Mo3CrRh4", "space_group": "I4/mmm", "property": "plasma frequency and Fermi velocity", "method": {"name": "r²SCAN", "program": "The DFT code and BoltzTraP2 26.3.1", "known_error": "In our tests on 28 metals, its plasma frequencies missed the measured ones by 13% in the median and were mostly too high, most of all in the magnets Fe and FeSn, at 1.7 and 2.6 times the measured."}, "notes": ["BoltzTraP2 interpolated the bands from 2892 irreducible k-points. The sums over the Fermi surface are at 300 K, without spin–orbit coupling, averaged over magnetic domains. The plasma frequency is Drude's, unscreened. All electrons are taken to have one mean free path λ, which isn't calculated. Correlations that make electrons heavier are left out.", "These are the figures of the magnetic order that is given, and can change much with that order.", "The remaining notes are on the crystal's structure and ground state.", "r²SCAN puts the magnetic metals Cr, Fe and Co too low in energy beside many of their compounds, so one that has been made can seem unstable, most of all where that element is among its competing phases.", "r²SCAN can give a metal moments that are too large, or that the real one lacks, and can choose the wrong order."], "structure": {"cell": {"a": 3.843, "c": 15.366}, "sites": [["Mo", "2a", 0, 0, 0], ["Mo", "4e", 0, 0, 0.2513], ["Cr", "2b", 0, 0, 0.5], ["Rh", "8g", 0, 0.5, 0.1227]], "relaxed_in": "r²SCAN", "starting_structure": "a calculated one from the Alexandria database"}, "values": {"plasma_frequency_eV": 4.8, "rms_fermi_velocity_1e5_m_per_s": 4.84, "resistivity_times_mean_free_path_1e-16_ohm_m2": 11.7, "lowest_plasma_frequency_eV": 4.36, "highest_plasma_frequency_eV": 5.01, "resistivity_times_mean_free_path_along_best_axis_1e-16_ohm_m2": 11.0, "resistivity_times_mean_free_path_along_worst_axis_1e-16_ohm_m2": 13.4}, "ground_state": {"method": "r²SCAN", "program": "dft", "energy_above_hull_meV_per_atom": 52, "magnetic_order": "antiferromagnetic"}, "notes_on_the_results": {"notes": ["The plasma frequency is 5.01 eV in the ab plane and 4.36 along c, with a root mean square of 4.80. On their own k-mesh, these sums have 0.53 states per eV and atom at the Fermi level.", "The resistivity times λ is 11.0 × 10⁻¹⁶ Ω m² in the ab plane and 13.4 along c, with a harmonic mean of 11.7."]}, "run_times": {"this_property": ["r²SCAN single point with band energies, 19 runs (16 atoms, 400 k-points, spin-polarised): from 40 s (bands at 70 k-points) to 1.9 min (bands at 361 k-points) on 16 vCPUs (AMD EPYC), summing to 24 min.", "BoltzTraP2, band interpolation and Boltzmann transport, 5 runs (16 atoms, 26 bands): from 7 s (70 irreducible k-points) to 84 s (2,892 irreducible k-points) on 4 vCPUs (AMD EPYC), summing to 2.3 min.", "Together these used 6.6 vCPU-hours."]}}